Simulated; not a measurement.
{"formula": "MnAmSe3", "space_group": "Cmcm", "property": "plasma frequency and Fermi velocity", "method": {"name": "r²SCAN", "program": "The DFT code and BoltzTraP2 26.3.1", "known_error": "In our tests on 28 metals, its plasma frequencies missed the measured ones by 13% in the median and were mostly too high, most of all in the magnets Fe and FeSn, at 1.7 and 2.6 times the measured."}, "notes": ["BoltzTraP2 interpolated the bands from 2906 irreducible k-points. The sums over the Fermi surface are at 300 K, without spin–orbit coupling. The plasma frequency is Drude's, unscreened. All electrons are taken to have one mean free path λ, which isn't calculated. Correlations that make electrons heavier are left out.", "In reality an actinide's 5f bands are much changed by spin–orbit coupling and by correlation, which are left out, so these figures are only a rough guide wherever those bands reach the Fermi level.", "These are the figures of the magnetic order that is given, and can change much with that order.", "The remaining notes are on the crystal's structure and ground state.", "Nearly all the compounds of Am from which the hull is built are copies of like elements' compounds, so a missing competing phase is likelier than usual.", "A partly filled 5f shell has several states in r²SCAN, and a calculation can end in one that is up to 0.1 eV per atom above the lowest, with another gap and another ranking of the magnetic orders. In our tests against measurement, r²SCAN bound trivalent americium too weakly, by about 0.8 eV for each Am atom, and tetravalent by 0.4. So it can make americium divalent where it really isn't.", "The ground state's moments on americium are the spins alone, without the orbital moments that spin–orbit coupling brings. In trivalent americium, the usual kind, the orbital moment cancels the spin, so americium may really have no moment.", "r²SCAN puts the filled 5f levels of americium too high and the empty ones too low, which can close a gap, and then makes its magnetic order unreliable.", "Without a U, r²SCAN can turn an insulating sulfide or selenide with moments into a metal, as r²SCAN did GaV₄S₈ in our tests, though most such metals had no gap in HSE06 either.", "r²SCAN can give a metal moments that are too large, or that the real one lacks, and can choose the wrong order."], "structure": {"cell": {"a": 3.913, "b": 11.894, "c": 9.621}, "sites": [["Mn", "4a", 0, 0, 0], ["Am", "4c", 0, 0.2425, 0.25], ["Se", "4c", 0, 0.9294, 0.25], ["Se", "8f", 0, 0.3587, 0.5433]], "relaxed_in": "r²SCAN", "starting_structure": "a guess, made by putting other elements into another crystal's structure, with its cell estimated from like compounds, by learned potentials and a fit to DFT's volumes"}, "values": {"plasma_frequency_eV": 1.68, "rms_fermi_velocity_1e5_m_per_s": 1.81, "resistivity_times_mean_free_path_1e-16_ohm_m2": 34.9, "lowest_plasma_frequency_eV": 1.57, "highest_plasma_frequency_eV": 1.76, "resistivity_times_mean_free_path_along_best_axis_1e-16_ohm_m2": 31.8, "resistivity_times_mean_free_path_along_worst_axis_1e-16_ohm_m2": 37.3, "spin_polarisation_of_current_percent": 100}, "ground_state": {"method": "r²SCAN", "program": "dft", "energy_above_hull_meV_per_atom": 30, "magnetic_order": "ferromagnetic"}, "notes_on_the_results": {"notes": ["The plasma frequency is 1.76 eV along a, 1.72 along b and 1.57 along c, with a root mean square of 1.68.", "The resistivity times λ is 31.8 × 10⁻¹⁶ Ω m² along a, 36.1 along b and 37.3 along c, with a harmonic mean of 34.9.", "The mean plasma frequency is 1.68 eV for the majority spin and 0.06 eV for the minority spin, which add in squares. In these sums the two spins have 0.74 and 0.00 states per eV and atom. With one relaxation time, the current's spin polarisation is 100%, in favour of the majority spin."]}, "run_times": {"this_property": ["r²SCAN single point with band energies, 16 runs (10 atoms, 432 k-points, spin-polarised): from 54 s (bands at 374 k-points) to 3.6 min (bands at 485 k-points) on 16 vCPUs, summing to 34 min.", "BoltzTraP2, band interpolation and Boltzmann transport, 5 runs (10 atoms, 17 bands): from 7 s (68 irreducible k-points) to 77 s (2,906 irreducible k-points) on 4 vCPUs (AMD EPYC), summing to 1.9 min.", "Together these used 9.1 vCPU-hours."]}}